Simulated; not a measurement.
{"formula": "CmFe2AsN", "space_group": "Cmcm", "property": "plasma frequency and Fermi velocity", "method": {"name": "r²SCAN", "program": "The DFT code and BoltzTraP2 26.3.1", "known_error": "In our tests on 28 metals, its plasma frequencies missed the measured ones by 13% in the median and were mostly too high, most of all in the magnets Fe and FeSn, at 1.7 and 2.6 times the measured."}, "notes": ["BoltzTraP2 interpolated the bands from 1009 irreducible k-points. The sums over the Fermi surface are at 300 K, without spin–orbit coupling. The plasma frequency is Drude's, unscreened. All electrons are taken to have one mean free path λ, which isn't calculated. Correlations that make electrons heavier are left out.", "In reality an actinide's 5f bands are much changed by spin–orbit coupling and by correlation, which are left out, so these figures are only a rough guide wherever those bands reach the Fermi level.", "These are the figures of the magnetic order that is given, and can change much with that order.", "The remaining notes are on the crystal's structure and ground state.", "Nearly all the compounds of Cm from which the hull is built are copies of like elements' compounds, so a missing competing phase is likelier than usual.", "A non-collinear magnetic order, of which none was calculated, may be lower.", "r²SCAN can give a metal moments that are too large, or that the real one lacks, and can choose the wrong order."], "caution": "The crystal's structure or ground state is in some doubt; see the notes after the results.", "values": {"plasma_frequency_eV": 1.94, "rms_fermi_velocity_1e5_m_per_s": 2.27, "resistivity_times_mean_free_path_1e-16_ohm_m2": 33.3, "lowest_plasma_frequency_eV": 1.33, "highest_plasma_frequency_eV": 2.32, "resistivity_times_mean_free_path_along_best_axis_1e-16_ohm_m2": 25.7, "resistivity_times_mean_free_path_along_worst_axis_1e-16_ohm_m2": 63.9, "spin_polarisation_of_current_percent": -5}, "structure": {"cell": {"a": 3.561, "b": 11.207, "c": 7.261}, "sites": [["Cm", "4c", 0, 0.465, 0.25], ["Fe", "8f", 0, 0.1692, 0.0481], ["As", "4c", 0, 0.7354, 0.25], ["N", "4a", 0, 0, 0]], "relaxed_in": "r²SCAN", "starting_structure": "a calculated one, made by putting other elements into a structure from the Materials Project or the Crystallography Open Database, with its cell estimated from like compounds, by learned potentials and a fit to DFT's volumes"}, "ground_state": {"method": "r²SCAN", "program": "dft", "energy_above_hull_meV_per_atom": 0, "magnetic_order": "ferrimagnetic", "kind_of_order_is_decided_in_this_method": false}, "notes_on_the_results": {"notes": ["The plasma frequency is 2.32 eV along a, 2.03 along b and 1.33 along c, with a root mean square of 1.94.", "The resistivity times λ is 25.7 × 10⁻¹⁶ Ω m² along a, 28.1 along b and 63.9 along c, with a harmonic mean of 33.3.", "The mean plasma frequency is 1.34 eV for the majority spin and 1.40 eV for the minority spin, which add in squares. In these sums the two spins have 0.15 and 0.26 states per eV and atom, with root-mean-square velocities of 2.60 and 2.06 × 10⁵ m/s. With one relaxation time, the current's spin polarisation is 5%, in favour of the minority spin.", "The remaining notes are on the crystal's structure and ground state.", "The magnetic order is undecided, since the lowest states are too close to rank with confidence."]}, "run_times": {"this_property": ["r²SCAN single point with band energies, 7 runs (10 atoms, 600 k-points, spin-polarised): from 1.8 min (bands at 148 k-points) to 4.2 min (bands at 320 k-points) on 16 vCPUs (Intel Xeon), summing to 19 min.", "BoltzTraP2, band interpolation and Boltzmann transport, 3 runs (10 atoms, 8 bands): from 3 s (148 irreducible k-points) to 7 s (1,009 irreducible k-points) on 4 vCPUs (Intel Xeon), summing to 14 s.", "Together these used 5.0 vCPU-hours."]}}